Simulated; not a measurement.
{"formula": "Ga3O3(PO4)", "space_group": "R3m", "property": "point defect", "of": {"defect": "N on O's site", "site": ["O", "3a", 0, 0, 0.8238]}, "method": {"name": "HSE06 supercell at one k-point, with the atoms held where r²SCAN left them after a search in PBEsol, and corrected for its size", "program": "VASP 6.6.1, with our DFT code for the band gap and the permittivities, and pydefect 0.10.1 for the correction", "known_error": "Only two deep acceptors' levels were checked, which were 0.06 and 0.13 eV deeper than measured."}, "notes": ["Charges from +1 to −1 were calculated, in a supercell of 88 atoms whose images lie 10.2 Å apart. There, at one mean-value k-point, away from Γ, VASP relaxed twelve defect structures with PBEsol, and then, with r²SCAN, the best at each charge that the defect held. A relaxation stops, often at its first step in the second functional, once it is predicted to gain under 4 meV more in the first or 8 meV in the second, and that gain is counted. One that runs out of steps may have up to 50 meV left. The size correction (after Kumagai and Oba) uses a static permittivity of 7.6 to 9.4 by axis. Of three sites it is on the one that is lowest at a charge of −1, by 0.57 and 0.60 eV in PBEsol. Its other charges were started only there, and on another site its levels may differ.", "Each charge's spin was chosen at a k-point that splits degenerate levels, and in PBEsol unless another came close there, so a higher one may be the true one. Only the nearest neighbours are listed, so longer bonds may be left out.", "The remaining notes are on the crystal's structure and ground state.", "The gap in r²SCAN is typically 20 to 30% too narrow, by our tests."], "caution": "Some of these results are doubtful; see the notes after them.", "structure": {"cell": {"a": 7.904, "c": 6.739}, "sites": [["Ga", "9b", 0.1299, 0.8701, 0], ["P", "3a", 0, 0, 0.5894], ["O", "3a", 0, 0, 0.8238], ["O", "9b", 0.207, 0.793, 0.772], ["O", "9b", 0.2265, 0.7735, 0.1965]], "relaxed_in": "r²SCAN", "starting_structure": "a measured one from the Crystallography Open Database"}, "values": {"host_band_gap_eV": 5.43, "stable_charges": [1, 0, -1], "transition_levels": [{"charges": "+1/0", "above_valence_band_eV": 1.09, "below_conduction_band_eV": 4.34}, {"charges": "0/-1", "above_valence_band_eV": 1.81, "below_conduction_band_eV": 3.62}]}, "ground_state": {"method": "r²SCAN", "program": "our DFT code", "energy_above_hull_meV_per_atom": 0, "magnetic_order": "none"}, "notes_on_the_results": {"notes": ["VASP then ran HSE06 on three of the defect's structures and on the perfect cell, with the atoms held. Those are the states that were stable in r²SCAN or might become so, and the hybrid hasn't tested any other charge. The valence-band top is the perfect cell's highest level, moved by r²SCAN's step from its k-point to the true top, and the gap of 5.4 eV is HSE06's by our DFT code.", "As the Fermi level rises through the gap, the defect's charge goes from +1 to 0, then −1. (+1/0) lies 1.09 eV above the valence-band top and 4.34 eV below the conduction-band bottom. (0/−1) lies 1.81 eV above the valence-band top and 3.62 eV below the conduction-band bottom.", "Counting from the valence-band top, the study from r²SCAN's energies, in the same gap, has (+1/0) at 1.25 eV; (0/−1) at 1.96 eV.", "At a charge of −1, it has 1 P at 1.60 Å and 3 Ga at 2.00 Å, where O had 1 P at 1.58 Å and 3 Ga at 2.14 Å. At a charge of 0, with one unpaired electron and 63% of the atoms' spin on one N, it has 1 P at 1.64 Å and 2 Ga at 2.08 Å, where O had 1 P at 1.58 Å and 2 Ga at 2.14 Å. At a charge of +1, with two unpaired electrons and 63% of the atoms' spin on one N, it has 1 P at 1.66 Å, where O had 1 P at 1.58 Å.", "At a charge of +1, HSE06 leaves a force of 1.1 eV/Å, net of any in the perfect cell, on an atom, so that state might gain up to some tenths of an eV by relaxing.", "HSE06 often makes so wide a gap too narrow, by a few tenths of an eV or, in the widest, by over 2 eV, so levels may lie further from one edge or both than is given, and one just inside the true gap may be missed."]}, "run_times": {"this_property": ["Our DFT code, r²SCAN single point (11 atoms, 100 k-points): 9 s on 4 vCPUs (AMD EPYC).", "Our DFT code, HSE06 single point with band energies (11 atoms, 54 k-points, bands at 3 k-points): 27 s on 16 vCPUs (AMD EPYC).", "Our DFT code, r²SCAN single point with band energies (11 atoms, 160 k-points, bands at 4 k-points): 14 s on 4 vCPUs (AMD EPYC).", "Our DFT code, r²SCAN DFPT Γ-point phonons, permittivity and Born charges with their ground state (11 atoms, 100 k-points, further k-points of its own for the field's response): 19 s on 16 vCPUs (AMD EPYC).", "pydefect, finite-size charge corrections, 14 runs: 2 to 3 s each on 4 vCPUs, summing to 30 s.", "Its runs, timed or not, include those on the perfect crystal, and the semilocal search for the defect's structures."]}}